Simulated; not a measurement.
{"formula": "C6H20CoN2O12", "space_group": "P-1", "property": "band gap and magnetic moments under pressure", "method": {"name": "r²SCAN+U+rVV10 (U = 2.3 eV on Co), from cells of slightly less and more volume with the shape and atoms relaxed, at 0 K", "program": "dft", "known_error": "In our tests of r²SCAN on nine mostly stiff crystals without moments, the gap's dE/d ln V was on average 1.0 eV from the measured one and its dE/dP 7 meV per GPa, though a soft crystal's error per GPa can be many times that, and those tests say nothing of a magnet's slopes."}, "notes": ["The remaining notes are on the crystal's structure and ground state.", "In our tests on oxides, the gap in r²SCAN with a U missed measured ones by 0.5 eV on average, and was about as often too wide as too narrow.", "r²SCAN+U+rVV10 can choose the wrong magnetic order, or give one to a crystal that really has none."], "caution": "The crystal's structure or ground state is in some doubt; see the notes after the results.", "values": {"gap_slope_with_pressure_meV_per_GPa": null, "gap_slope_with_log_volume_eV": null, "least_direct_gap_slope_with_log_volume_eV": null, "log_moment_slope_with_log_volume": null, "hydrostatic_bulk_modulus_GPa": null}, "structure": {"cell": {"a": 6.763, "b": 7.052, "c": 7.157, "alpha": 92.02, "beta": 74.97, "gamma": 90.68}, "sites": [["N", "2i", 0.1745, 0.2689, 0.5001], ["H", "2i", 0.0815, 0.2555, 0.6405], ["H", "2i", 0.083, 0.2553, 0.4064], ["H", "2i", 0.2431, 0.4014, 0.4887], ["H", "2i", 0.2517, 0.2675, 0.0363], ["H", "2i", 0.2807, 0.1615, 0.4655], ["H", "2i", 0.3183, 0.9683, 0.2118], ["H", "2i", 0.3472, 0.8334, 0.3743], ["H", "2i", 0.3893, 0.1131, 0.8831], ["H", "2i", 0.3918, 0.5029, 0.7974], ["H", "2i", 0.4453, 0.7356, 0.8673], ["Co", "1a", 0, 0, 0], ["C", "2i", 0.1781, 0.6224, 0.0514], ["C", "2i", 0.2374, 0.7247, 0.6949], ["C", "2i", 0.3216, 0.6393, 0.8509], ["O", "2i", 0.0792, 0.7693, 0.1312], ["O", "2i", 0.1181, 0.8656, 0.7337], ["O", "2i", 0.1667, 0.4691, 0.1352], ["O", "2i", 0.279, 0.1296, 1.0043], ["O", "2i", 0.2987, 0.6528, 0.5265], ["O", "2i", 0.4051, 0.945, 0.2978]], "relaxed_in": "r²SCAN+U+rVV10 (U = 2.3 eV on Co)", "starting_structure": "a measured one from the Crystallography Open Database"}, "ground_state": {"method": "r²SCAN+U+rVV10", "program": "dft", "energy_above_hull_meV_per_atom": 42, "band_gap_eV": 3.82, "magnetic_order": "ferromagnetic", "kind_of_order_is_decided_in_this_method": false}, "notes_on_the_results": {"notes": ["Under pressure the cell's shape doesn't follow smoothly, so the numbers that follow may be far off, and don't count as results. With 2% less and more volume (steps of 0.02 in ln V), and the shape and atoms relaxed, in the same magnetic order, the pressure changes by +0.48 and −0.42 GPa, which is a bulk modulus of 22.6 GPa. Each 1% of volume changes a by 0.64%, b by 0.10% and c by 0.45%, and the angles too. The r²SCAN+U+rVV10 gap changes by −20 meV when squeezed and by +19 meV when stretched, so dE/d ln V is 0.99 eV and dE/dP is −43.8 meV per GPa. The least direct gap changes by −16 meV when squeezed and by +16 meV when stretched, so its dE/d ln V is 0.80 eV and its dE/dP is −35.3 meV per GPa. The integral of the spin density's size, which is 0.07 μB per atom, changes by +0.01% when squeezed and by −0.01% when stretched, so d ln m/d ln V is −0.01. The net moment doesn't change.", "The remaining notes are on the crystal's structure and ground state.", "Its volume ends 6% smaller than in the measured structure from which it began. The calculation leaves out thermal and zero-point expansion.", "The magnetic order is undecided, since the lowest states are too close to rank with confidence."]}, "run_times": {"this_property": ["r²SCAN+U+rVV10 relaxation in a fixed cell, 11 runs (41 atoms, 144 k-points, spin-polarised): from 76 s (1 step) to 7.2 min (8 steps) on 16 vCPUs, summing to 32 min.", "r²SCAN+U+rVV10 single point with band energies, 3 runs (41 atoms, 144 k-points, bands at 68 k-points, spin-polarised): 31 s to 1.7 min each on 16 vCPUs, summing to 3.3 min.", "Together these used 9.5 vCPU-hours."]}}